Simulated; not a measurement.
{"formula": "Si3P4", "space_group": "P-43m", "property": "point defect", "of": {"defect": "Ge on P's site"}, "method": {"name": "HSE06 supercell at one k-point, with the atoms held where r²SCAN left them after a search in PBEsol, and corrected for its size", "program": "VASP 6.6.1, with our DFT code for the band gap and the permittivities, and pydefect 0.10.1 for the correction"}, "notes": ["Only the nearest neighbours are listed, so longer bonds may be left out."], "caution": "Some of these results are doubtful; see the notes after them.", "values": {"host_band_gap_eV": 1.02, "stable_charges": [1, 0], "transition_levels": [{"charges": "+1/0", "above_valence_band_eV": 0.49, "below_conduction_band_eV": 0.53}]}, "structure": {"cell": {"a": 5.083}, "sites": [["Si", "3c", 0, 0.5, 0.5], ["P", "4e", 0.2274, 0.2274, 0.2274]], "relaxed_in": "r²SCAN", "starting_structure": "a calculated one from the Alexandria database"}, "ground_state": {"method": "r²SCAN", "program": "our DFT code", "energy_above_hull_meV_per_atom": 31, "magnetic_order": "none"}, "notes_on_the_results": {"notes": ["Charges from +3 to −1 were calculated, in a supercell of 56 atoms whose images lie 10.2 Å apart. There, at one mean-value k-point, away from Γ, VASP relaxed 15 defect structures with PBEsol, and then, with r²SCAN, the best at each charge that the defect held. A relaxation stops, often at its first step in the second functional, once it is predicted to gain under 4 meV more in the first or 8 meV in the second, and that gain is counted. One that runs out of steps may have up to 50 meV left. The size correction (after Kumagai and Oba) uses a static permittivity of 13.1.", "VASP then ran HSE06 on four of the defect's structures and on the perfect cell, with the atoms held. Those are the states that were stable in r²SCAN or might become so, and the hybrid hasn't tested any other charge. The valence-band top is the perfect cell's highest level, moved by r²SCAN's step from its k-point to the true top, and the gap of 1.0 eV is HSE06's by our DFT code.", "As the Fermi level rises through the gap, the defect's charge goes from +1 to 0. (+1/0) lies 0.49 eV above the valence-band top and 0.53 eV below the conduction-band bottom. No negative state was found to be stable in the gap (though −1 misses by under 0.01 eV).", "Counting from the valence-band top, the study from r²SCAN's energies, in the same gap, has (+1/0) at 0.53 eV.", "At a charge of 0, with one unpaired electron and 48% of the atoms' spin on one Ge, it has 3 Si at 2.39 Å, where P had 3 Si at 2.27 Å. At a charge of +1, it has 3 Si at 2.41 Å, where P had 3 Si at 2.27 Å.", "Not every starting structure settled in the search for a distortion that traps an electron at a charge of +1, so a lower state at a charge of 0 may have been missed.", "The remaining notes are on the crystal's structure and ground state.", "At its size, the gap in r²SCAN is typically 20 to 40% too narrow, by our tests, and can be under half the real one."], "on_the_method": {"known_error": "Only two deep acceptors' levels were checked, which were 0.06 and 0.13 eV deeper than measured."}}, "run_times": {"this_property": ["Our DFT code, r²SCAN single point (7 atoms, 5×5×5 k-mesh): 3 s on 4 vCPUs (Intel Xeon 6975P-C).", "Our DFT code, HSE06 single point with band energies (7 atoms, 108 k-points, bands at 2 k-points): 15 s on 16 vCPUs (AMD EPYC).", "Our DFT code, r²SCAN single point with band energies (7 atoms, 128 k-points, bands at 4 k-points): 4 s on 4 vCPUs (AMD EPYC).", "Our DFT code, r²SCAN DFPT Γ-point phonons, permittivity and Born charges with their ground state (7 atoms, 500 k-points, 14×14×14 k-mesh for the density and further k-points of its own for the field's response): 45 s on 16 vCPUs (AMD EPYC).", "pydefect, finite-size charge corrections, 20 runs: 2 to 3 s each on 4 vCPUs (AMD EPYC), summing to 44 s.", "Its runs, timed or not, include those on the perfect crystal, and the semilocal search for the defect's structures."]}}